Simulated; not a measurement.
{"formula": "LaIrGeN", "space_group": "P4/nmm", "property": "plasma frequency and Fermi velocity", "method": {"name": "r²SCAN", "program": "The DFT code and BoltzTraP2 26.3.1", "known_error": "In our tests on 28 metals, its plasma frequencies missed the measured ones by 13% in the median and were mostly too high, most of all in the magnets Fe and FeSn, at 1.7 and 2.6 times the measured."}, "notes": ["BoltzTraP2 interpolated the bands from 147 irreducible k-points. The sums over the Fermi surface are at 300 K, without spin–orbit coupling. The plasma frequency is Drude's, unscreened. All electrons are taken to have one mean free path λ, which isn't calculated. Correlations that make electrons heavier are left out."], "structure": {"origin_choice": 2, "cell": {"a": 4.064, "c": 8.463}, "sites": [["La", "2c", 0.25, 0.25, 0.3431], ["Ir", "2a", 0.75, 0.25, 0], ["Ge", "2c", 0.25, 0.25, 0.8438], ["N", "2c", 0.25, 0.25, 0.6212]], "relaxed_in": "r²SCAN", "starting_structure": "a calculated one from the Alexandria database"}, "values": {"plasma_frequency_eV": 3.44, "rms_fermi_velocity_1e5_m_per_s": 5.41, "resistivity_times_mean_free_path_1e-16_ohm_m2": 23.0, "lowest_plasma_frequency_eV": 3.36, "highest_plasma_frequency_eV": 3.48, "resistivity_times_mean_free_path_along_best_axis_1e-16_ohm_m2": 21.9, "resistivity_times_mean_free_path_along_worst_axis_1e-16_ohm_m2": 25.5}, "ground_state": {"method": "r²SCAN", "program": "dft", "energy_above_hull_meV_per_atom": 0, "magnetic_order": "none"}, "notes_on_the_results": {"notes": ["The plasma frequency is 3.48 eV in the ab plane and 3.36 along c, with a root mean square of 3.44. On their own k-mesh, these sums have 0.27 states per eV and atom at the Fermi level.", "The resistivity times λ is 21.9 × 10⁻¹⁶ Ω m² in the ab plane and 25.5 along c, with a harmonic mean of 23.0."]}, "run_times": {"this_property": ["r²SCAN single point with band energies, 2 runs (8 atoms, 294 k-points): 16 s (bands at 65 k-points) and 23 s (bands at 147 k-points) on 4 vCPUs (AMD EPYC).", "r²SCAN single point with band energies (8 atoms, 294 k-points, bands at 320 k-points): 17 s on 16 vCPUs (AMD EPYC).", "BoltzTraP2, band interpolation and Boltzmann transport, 2 runs (8 atoms, 4 bands): 3 s (65 irreducible k-points) and 3 s (147 irreducible k-points) on 4 vCPUs (AMD EPYC).", "Together these used 7.5 vCPU-minutes."]}}